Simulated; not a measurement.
{"formula": "CsCaIrCl6", "space_group": "P312", "property": "orbital make-up of the electronic states", "method": {"name": "r²SCAN+rVV10, with Löwdin's projections of the states", "program": "our DFT code", "known_error": "In our tests on 61 crystals, our DFT code and VASP agreed within 0.05 eV on a centre and 1 point on a share nine times in ten, but another choice of orbitals often changes a share by 10 to 60% of itself, and typically moves a centre by 0.1 eV, or by 0.3 for an early metal's d and 0.7 for a metal's p."}, "notes": ["Our DFT code projects the states on free atoms' orbitals, made orthogonal by Löwdin's method, and our own script averages over energy, so counts and shares are approximate.", "A shell's centre is the mean energy of the middle 80% of its filled states, over all its element's atoms, and its marks are the means around their 10% and 90% points. Its count includes its share of the bonds, so a formally empty shell has one too.", "Energies are from the valence-band top, and states are counted down to −12 eV, or −17 for Cs 5p and Cl 3p. A shell may have gaps between its marks, so its centre is a mean and needn't be a level. Weight in a distant band can pull a mark far out, and the centre too.", "The shares of the highest filled and the lowest empty state are means over any states that are degenerate with them. Those within 0.3 eV can differ, since a flatter band nearby can outweigh that state.", "The rest of the states lies in shells that aren't named, such as most elements' outer s, or in no orbital, as between the atoms. Most metals' empty p shells aren't projected on, so their neighbours' counts and shares take in part of that weight.", "The empty d shell of Ca is projected on for the shares, and not for the counts.", "The empty d shell of Cs isn't projected on, so the other atoms' shares take in part of that weight.", "The d shell of Ca is wide enough to take in part of the neighbours' states, so its weight in the filled states can be too high.", "These states are calculated without spin–orbit coupling, which would split Cs 5p and Ir 5d.", "The remaining notes are on the crystal's structure and ground state.", "In our tests on compounds of Rh, Ir, Pd, Pt or Au with oxygen or a halogen, the gap in r²SCAN+rVV10 was typically 30 to 50% narrower than HSE06's, which may itself be too wide.", "With spin–orbit coupling a gap in r²SCAN+rVV10 is usually too narrow, so it needn't be nearer the real one than the gap without."], "values": {"filled_shells": {"Cs 5p": {"electrons_per_atom": 6.0, "centre_eV": -7.44, "lower_mark_eV": -7.5, "upper_mark_eV": -7.0}, "Ir 5d": {"electrons_per_atom": 7.4, "centre_eV": -2.02, "lower_mark_eV": -4.8, "upper_mark_eV": -0.1}, "Cl 3p": {"electrons_per_atom": 5.5, "centre_eV": -2.9, "lower_mark_eV": -4.7, "upper_mark_eV": -1.4}}, "shares_within_0.3_eV_of_the_valence_band_top_percent": {"Ir 5d": 66, "Cl 3p": 32, "Ca 3d": 1, "the rest": 2}, "shares_within_0.3_eV_of_the_conduction_band_bottom_percent": {"Ir 5d": 52, "Cl 3p": 37, "Ca 3d": 1, "the rest": 9}, "shares_of_the_highest_filled_state_percent": {"Ir 5d": 64, "Cl 3p": 35, "Ca 3d": 1, "the rest": 1}, "shares_of_the_lowest_empty_state_percent": {"Ir 5d": 52, "Cl 3p": 35, "Ca 3d": 2, "the rest": 10}}, "structure": {"cell": {"a": 6.564, "c": 7.731}, "sites": [["Cs", "1a", 0, 0, 0], ["Ca", "1d", "1/3", "2/3", 0.5], ["Ir", "1f", "2/3", "1/3", 0.5], ["Cl", "6l", 0.3793, 0.0415, 0.6816]], "relaxed_in": "r²SCAN+rVV10", "starting_structure": "a calculated one from the Alexandria database"}, "ground_state": {"method": "r²SCAN+rVV10", "program": "our DFT code", "energy_above_hull_meV_per_atom": 65, "magnetic_order": "none"}, "notes_on_the_results": {"notes": ["The highest energy at which Cs 5p holds most of the states is −7.37 eV, and the next band begins 1.90 eV above that."]}, "run_times": {"this_property": ["Our DFT code, r²SCAN+rVV10 single point with density of states, 2 runs (9 atoms, 100 k-points, 700-point k-mesh for the density of states): 26 to 45 s each on 16 vCPUs (Intel Xeon).", "Of these, the runs added for the analysis of the shells (methods run: r²SCAN+rVV10) used 6.9 vCPU-minutes.", "Of these, the runs added for the analysis of the band edges (methods run: r²SCAN+rVV10) used 12 vCPU-minutes.", "A calculation may also rest on runs that weren't added for it."]}}